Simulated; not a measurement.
{"formula": "YSbO4", "space_group": "P2_1/c", "property": "electric field gradients and quadrupole couplings", "method": {"name": "r²SCAN", "program": "dft", "known_error": "In our tests on 74 crystals, 83 quadrupole couplings of various elements lay typically 10% from the measured ones, and within 25% four times in five, though small ones can be far off."}, "notes": ["The gradients are for atoms at rest. Vzz is the tensor's principal value of largest size. A coupling is the size of eQVzz/h, for the isotope's tabulated quadrupole moment Q (Stone, IAEA, INDC(NDS)-0833, 2021). A site's number counts its element's sites in the structure's order.", "Spin–orbit coupling is left out, which can move the gradients at and beside Sb. In our tests it moved some heavy elements' by next to nothing, and Bi's in Bi₂Se₃ by over half.", "The remaining notes are on the crystal's structure and ground state.", "The gap in r²SCAN is typically 20 to 30% too narrow, by our tests."], "caution": "Some of these results are doubtful; see the notes after them.", "values": {"sites": {"Y": {"Vzz_1e21_V_per_m2": 7.72, "asymmetry": 0.83}, "Sb": {"Vzz_1e21_V_per_m2": 6.09, "asymmetry": 0.4, "Vzz_axis": "at 86° to its shortest bond (to O)", "isotope": "121Sb", "quadrupole_coupling_size_MHz": 80.0, "highest_NQR_line_MHz": 23.3}, "O1": {"Vzz_1e21_V_per_m2": 7.54, "asymmetry": 0.2, "isotope": "17O", "quadrupole_coupling_size_MHz": 4.67, "highest_NQR_line_MHz": 1.39}, "O2": {"Vzz_1e21_V_per_m2": 8.07, "asymmetry": 0.05, "isotope": "17O", "quadrupole_coupling_size_MHz": 5.0, "highest_NQR_line_MHz": 1.5}, "O3": {"Vzz_1e21_V_per_m2": 10.6, "asymmetry": 0.66, "isotope": "17O", "quadrupole_coupling_size_MHz": 6.56, "highest_NQR_line_MHz": 1.84}, "O4": {"Vzz_1e21_V_per_m2": 11.5, "asymmetry": 0.82, "isotope": "17O", "quadrupole_coupling_size_MHz": 7.13, "highest_NQR_line_MHz": 1.94}}}, "structure": {"cell": {"a": 7.585, "b": 5.345, "c": 7.482, "beta": 98.85}, "sites": [["Y", "4e", 0.1457, 0.2253, 0.3903], ["Sb", "4e", 0.3368, 0.7313, 0.1935], ["O", "4e", 0.1144, 0.5237, 0.1745], ["O", "4e", 0.1776, 0.0095, 0.1203], ["O", "4e", 0.3304, 0.6213, 0.9395], ["O", "4e", 0.4338, 0.0929, 0.8068]], "relaxed_in": "r²SCAN", "starting_structure": "a calculated one from the Alexandria database"}, "ground_state": {"method": "r²SCAN", "program": "dft", "energy_above_hull_meV_per_atom": 0, "magnetic_order": "none"}, "notes_on_the_results": {"notes": ["By Löwdin's projections, Sb's p orbital along the axis of Vzz holds 0.58 electrons, and the two across it 0.59 each on average. These counts move charge from anions to cations, so they compare only between sites with like neighbours, and to about 0.03 electron. In our tests an imbalance of under 0.2 electron followed the gradient poorly.", "Where the asymmetry is near 1, Vzz's sign and axis say little."]}, "run_times": {"this_property": ["r²SCAN single point with electric field gradients (24 atoms, 120 k-points): 9 s on 16 vCPUs (AMD EPYC).", "r²SCAN single point (24 atoms, 120 k-points): 18 s on 16 vCPUs (AMD EPYC).", "Together these used 7.2 vCPU-minutes."]}}